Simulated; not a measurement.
{"formula": "RhZnGa4", "space_group": "I4/mcm", "property": "relaxed structure and formation energy", "method": {"name": "r²SCAN", "program": "dft", "known_error": "On alloys and other crystals with few anions or none in our tests, it missed measured formation enthalpies by 0.05 eV per atom and volumes by 1.5% on average. Its competing phases and elements may have used any of our builds. Put on one zero, their energies agreed within 0.13 meV per atom in nine of ten, but about one magnetic run in fifty ended in another state."}, "notes": ["A learned potential took the relaxation's first steps, and DFT finished it. No distortion of lower symmetry was looked for, except any that an order of spins or orbitals brings, so the crystal may be unstable against one.", "The hull is built from a list of measured and predicted phases of these elements, in the same method. Most of those were relaxed by a learned potential and then loosely by DFT, which in a few left the potential's cell as it was.", "In our tests the cohesive energies of 22 transition metals missed by 0.4 eV per atom on average, and a compound carries its elements' errors in proportion.", "The states at the Fermi level are averaged over about 0.1 eV.", "The formation energy is relative to fcc Rh, hcp Zn and α-Ga.", "Our list of phases has no other structure of this formula, so none was compared."], "structure": {"cell": {"a": 6.274, "c": 9.888}, "sites": [["Rh", "4a", 0, 0, 0.25], ["Zn", "4c", 0, 0, 0], ["Ga", "16l", 0.1509, 0.6509, 0.1401]], "relaxed_in": "r²SCAN", "before_relaxation": {"source": "a calculated one from the Alexandria database", "space_group": "I4/mcm", "cell": {"a": 6.321, "c": 10.089}, "sites": [["Rh", "4a", 0, 0, 0.25], ["Zn", "4c", 0, 0, 0], ["Ga", "16l", 0.1512, 0.6512, 0.1388]]}}, "values": {"formation_energy_eV_per_atom": -0.284, "energy_above_hull_meV_per_atom": 29, "cohesive_energy_eV_per_atom": 3.33, "band_gap_eV": 0.0, "states_at_fermi_level_per_eV_per_atom": 0.38, "unenhanced_sommerfeld_coefficient_mJ_per_K2_per_mol_of_atoms": 0.9, "density_g_per_cm3": 7.63, "volume_Å3_per_atom": 16.22, "magnetic_order": "none", "dimensions_of_bonding": 3, "is_polar": false, "nearest_neighbours_Å": {"Rh–Zn": 2.47, "Rh–Ga": 2.62}, "neighbours": {"Rh": "2 Zn at 2.47 Å and 8 Ga at 2.62 Å", "Zn": "2 Rh at 2.47 Å (180° apart) and 8 Ga at 2.76 Å", "Ga": "2 Rh at 2.62 Å, 5 Ga at 2.68 to 2.88 Å and 2 Zn at 2.76 Å"}, "lowest_mixture_of_other_formulas": [{"formula": "Rh4Ga21", "space_group": "Cmce", "share_of_atoms": 0.716, "formation_energy_eV_per_atom": -0.308, "structure_is_from": "the Materials Project"}, {"formula": "Rh2Zn11", "space_group": "I-43m", "share_of_atoms": 0.197, "formation_energy_eV_per_atom": -0.275, "structure_is_from": "the Materials Project"}, {"formula": "RhGa3", "space_group": "Cmcm", "share_of_atoms": 0.087, "formation_energy_eV_per_atom": -0.449}], "energy_above_that_mixture_meV_per_atom": 29}, "notes_on_the_results": {"notes": ["No lower state came from starting with parallel or opposed spins."]}, "run_times": {"relaxation_and_ground_state": ["The learned potential PET-MAD, first guess at the structure, which DFT may not use (12 atoms): 15 s on 4 vCPUs (AMD EPYC).", "r²SCAN single point, 8 runs (12 atoms): from 9 s (200 k-points, light settings) to 24 s (200 k-points, spin-polarised, light settings) on 4 vCPUs (AMD EPYC), summing to 2.1 min.", "r²SCAN single point, 4 runs (24 atoms, spin-polarised, light settings): from 10 s (100 k-points) to 13 s (108 k-points) on 16 vCPUs (AMD EPYC), summing to 45 s.", "r²SCAN relaxation, 2 runs (12 atoms): 10 s (200 k-points, 6 steps) and 13 s (8×8×8 k-mesh, 5 steps) on 16 vCPUs (AMD EPYC).", "r²SCAN single point with band energies (12 atoms, 245 k-points, bands at 114 k-points): 9 s on 16 vCPUs (AMD EPYC).", "Together these used 30 vCPU-minutes."]}}